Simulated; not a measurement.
{"formula": "Ta5Nb2Mn", "space_group": "Pbam", "property": "relaxed structure and formation energy", "method": {"name": "r²SCAN", "program": "dft", "known_error": "On magnetic metals in our tests, it missed measured formation enthalpies by 0.08 eV per atom and volumes by 2% on average. Its competing phases and elements may have used any of our builds. Put on one zero, their energies agreed within 0.13 meV per atom in nine of ten, but about one magnetic run in fifty ended in another state."}, "notes": ["A learned potential took the relaxation's first steps, and DFT finished it. No distortion of lower symmetry was looked for, except any that an order of spins or orbitals brings, so the crystal may be unstable against one.", "The values with spin–orbit coupling rest on a further run, with no atom moved and the spins started along c. All the others leave it out.", "The hull is built from a list of measured and predicted phases of these elements, in the same method. Most of those were relaxed by a learned potential and then loosely by DFT, which in a few left the potential's cell as it was.", "In our tests the cohesive energies of 22 transition metals missed by 0.4 eV per atom on average, and a compound carries its elements' errors in proportion.", "The states at the Fermi level are averaged over about 0.1 eV.", "A label such as Ta1 counts that element's sites, in the structure's order.", "The formation energy is relative to bcc Ta, bcc Nb and antiferromagnetic δ-Mn (lower in r²SCAN than its usual form).", "Our list of phases has no other structure of this formula, so none was compared.", "r²SCAN can give a metal moments that are too large, or that the real one lacks, and can choose the wrong order."], "caution": "Some of these results are doubtful; see the notes after them.", "structure": {"cell": {"a": 6.502, "b": 13.031, "c": 3.304}, "sites": [["Ta", "2a", 0, 0, 0], ["Ta", "4g", 0.0058, 0.2508, 0], ["Ta", "4h", 0.2447, 0.6235, 0.5], ["Nb", "4h", 0.2531, 0.3758, 0.5], ["Mn", "2c", 0, 0.5, 0]], "relaxed_in": "r²SCAN", "before_relaxation": {"source": "a calculated one from the Alexandria database", "space_group": "Pbam", "cell": {"a": 6.541, "b": 13.125, "c": 3.233}, "sites": [["Ta", "2a", 0, 0, 0], ["Ta", "4g", 0.0124, 0.2472, 0], ["Ta", "4h", 0.2282, 0.618, 0.5], ["Nb", "4h", 0.2489, 0.3779, 0.5], ["Mn", "2c", 0, 0.5, 0]]}}, "values": {"formation_energy_eV_per_atom": 0.031, "energy_above_hull_meV_per_atom": 69, "cohesive_energy_eV_per_atom": 6.95, "band_gap_eV": 0.0, "states_at_fermi_level_per_eV_per_atom": 1.04, "unenhanced_sommerfeld_coefficient_mJ_per_K2_per_mol_of_atoms": 2.46, "density_g_per_cm3": 13.59, "volume_Å3_per_atom": 17.49, "magnetic_order": "antiferromagnetic", "kind_of_order_is_decided_in_this_method": true, "net_moment_μB_per_formula_unit": 0.0, "formation_energy_with_spin_orbit_eV_per_atom": 0.028, "band_gap_with_spin_orbit_eV": 0.0, "states_at_fermi_level_with_spin_orbit_per_eV_per_atom": 1.06, "dimensions_of_bonding": 3, "is_polar": false, "nearest_neighbours_Å": {"Ta–Mn": 2.8, "Ta–Nb": 2.82}, "neighbours": {"Ta1": "4 Nb at 2.82 Å, 8 Ta (4 at 2.84, 2 at 3.27 and 2 at 3.30 Å) and 2 Mn at 3.25 Å", "Ta2": "4 Nb (2 at 2.82 and 2 at 2.85 Å), 9 Ta (4 at 2.84 to 2.85 and 5 at 3.25 to 3.30 Å) and 1 Mn at 3.25 Å", "Ta3": "2 Mn at 2.80 Å, 8 Ta (4 at 2.84, 2 at 2.85 and 2 at 3.30 Å) and 4 Nb at 3.23 to 3.29 Å", "Nb": "10 Ta (6 at 2.82 to 2.85 and 4 at 3.23 to 3.29 Å), 2 Mn at 2.84 Å and 2 Nb at 3.30 Å", "Mn": "8 Ta (4 at 2.80 and 4 at 3.25 Å), 4 Nb at 2.84 Å and 2 Mn at 3.30 Å"}, "lowest_mixture_of_other_formulas": [{"formula": "Ta2Nb3", "space_group": "C2/m", "share_of_atoms": 0.417, "formation_energy_eV_per_atom": -0.005, "structure_is_by_analogy": true}, {"formula": "Ta", "space_group": "P-42_1m", "share_of_atoms": 0.333, "formation_energy_eV_per_atom": -0.01, "lies_below_the_elements_reference": true, "structure_is_from": "the Materials Project"}, {"formula": "TaMn", "space_group": "Pm-3m", "share_of_atoms": 0.25, "formation_energy_eV_per_atom": -0.131, "structure_is_by_analogy": true}], "energy_above_that_mixture_meV_per_atom": 69}, "notes_on_the_results": {"notes": ["In its magnetic order, a distortion shifts atoms by up to 0.02 Å, which is averaged out in the structure that is given."]}, "run_times": {"relaxation_and_ground_state": ["The learned potential PET-OMat, first guess at the structure, which DFT may not use (16 atoms): 8 s on 4 vCPUs (AMD EPYC).", "r²SCAN single point, 4 runs (16 atoms): from 29 s (112 k-points, light settings) to 58 s (36 k-points, spin-polarised) on 4 vCPUs (Intel Xeon), summing to 2.6 min.", "r²SCAN single point, 28 runs: from 14 s (16 atoms, 324 k-points) to 3.0 min (32 atoms, 81 k-points, spin-polarised, light settings) on 16 vCPUs (Intel Xeon), summing to 22 min.", "r²SCAN relaxation, 7 runs: from 22 s (16 atoms, 128 k-points, 6 steps) to 2.3 min (32 atoms, 99 k-points, spin-polarised, 7 steps) on 16 vCPUs (Intel Xeon), summing to 8.9 min.", "r²SCAN single point with band energies (32 atoms, 162 k-points, bands at 104 k-points, spin-polarised): 3.5 min on 16 vCPUs (Intel Xeon).", "r²SCAN single point with density of states (32 atoms, 48 k-points, 384-point k-mesh for the density of states, spin-polarised): 2.4 min on 16 vCPUs (Intel Xeon).", "r²SCAN+SOC single point with density of states (32 atoms, 48 k-points, 384-point k-mesh for the density of states): 9.7 min on 16 vCPUs (Intel Xeon).", "Together these used 13 vCPU-hours."]}}